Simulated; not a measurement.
{"formula": "SrSnS2", "space_group": "Pmn2_1", "property": "band gap under pressure", "method": {"name": "r²SCAN+rVV10, from cells of slightly less and more volume with the shape and atoms relaxed, at 0 K", "program": "dft", "known_error": "In our tests of r²SCAN on nine mostly stiff crystals without moments, the gap's dE/d ln V was on average 1.0 eV from the measured one and its dE/dP 7 meV per GPa, though a soft crystal's error per GPa can be many times that."}, "notes": ["The slopes leave out spin–orbit coupling, which can change them."], "caution": "The crystal's structure or ground state is in some doubt; see the notes after the results.", "values": {"gap_slope_with_pressure_meV_per_GPa": -83.5, "gap_slope_with_log_volume_eV": 4.01, "least_direct_gap_slope_with_log_volume_eV": 4.17, "hydrostatic_bulk_modulus_GPa": 48.1}, "structure": {"cell": {"a": 4.156, "b": 11.853, "c": 4.254}, "sites": [["Sr", "2a", 0, 0.13, 0], ["Sn", "2a", 0, 0.6248, -0.0133], ["S", "2a", 0, 0.3798, 0.9012], ["S", "2a", 0, 0.8746, 0.0031]], "relaxed_in": "r²SCAN+rVV10", "starting_structure": "a calculated one from the Open Quantum Materials Database"}, "ground_state": {"method": "r²SCAN+rVV10", "program": "dft", "energy_above_hull_meV_per_atom": 65, "band_gap_eV": 0.83, "band_gap_with_spin_orbit_eV": 0.8, "magnetic_order": "none"}, "notes_on_the_results": {"notes": ["With 2% less and more volume (steps of 0.02 in ln V), and the shape and atoms relaxed, the pressure changes by +1.01 and −0.91 GPa, which is a bulk modulus of 48.1 GPa. Each 1% of volume changes a by 0.24%, b by 0.32% and c by 0.44%.", "The r²SCAN+rVV10 gap changes by −82 meV when squeezed and by +79 meV when stretched, so dE/d ln V is 4.01 eV and dE/dP is −83.5 meV per GPa.", "The least direct gap changes by −85 meV when squeezed and by +82 meV when stretched, so its dE/d ln V is 4.17 eV and its dE/dP is −86.7 meV per GPa.", "The remaining notes are on the crystal's structure and ground state.", "The crystal lies 65 meV per atom above another structure of this formula, one built by analogy with a form of BaSnS₂, in space group P2_1/c.", "At its size, the gap in r²SCAN+rVV10 is typically 20 to 40% too narrow, by our tests, and can be under half the real one."]}, "run_times": {"this_property": ["r²SCAN+rVV10 relaxation in a fixed cell, 6 runs (8 atoms, 196 k-points): from 9 s (1 step) to 31 s (6 steps) on 16 vCPUs (Intel Xeon), summing to 1.9 min.", "r²SCAN+rVV10 single point with band energies, 3 runs (8 atoms, bands at 52 k-points): from 26 s (50 k-points) to 32 s (120 k-points) on 4 vCPUs (Intel Xeon), summing to 88 s.", "Together these used 37 vCPU-minutes."]}}